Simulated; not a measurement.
{"formula": "CaPb2SnS4", "space_group": "P2/m", "property": "a calculation that gave no result", "of": {"calculation": "an absorption spectrum with spin–orbit coupling", "settings": {"gap": "HSE06", "wavelength": 589, "thickness": 500}}, "method": {"name": "an absorption spectrum with spin–orbit coupling, for the crystal as relaxed in r²SCAN+rVV10", "program": "dft"}, "notes": ["The remaining notes are on the crystal's structure and ground state.", "The ground state's two gaps alone don't show whether spin–orbit coupling has inverted the bands.", "Without spin–orbit coupling, the gap in r²SCAN+rVV10 of a compound of Pb, Bi or Po can be far wider than the real one, as it is in PbTe and Bi₂Te₃.", "With spin–orbit coupling a gap in r²SCAN+rVV10 is usually too narrow, unless the bands are inverted, so it needn't be nearer the real one than the gap without."], "structure": {"cell": {"a": 7.165, "b": 4.122, "c": 7.165, "beta": 109.32}, "sites": [["Ca", "1a", 0, 0, 0], ["Pb", "1f", 0, 0.5, 0.5], ["Pb", "1g", 0.5, 0, 0.5], ["Sn", "1e", 0.5, 0.5, 0], ["S", "2m", 0.2502, 0, 0.7618], ["S", "2n", 0.2422, 0.5, 0.2359]], "relaxed_in": "r²SCAN+rVV10", "starting_structure": "a calculated one from the Alexandria database"}, "ground_state": {"method": "r²SCAN+rVV10", "program": "dft", "energy_above_hull_meV_per_atom": 37, "magnetic_order": "none"}, "notes_on_the_results": {"notes": ["With spin–orbit coupling r²SCAN's bands have no gap, against 0.27 eV without it, and a metal's spectrum with the coupling hasn't been set up here."]}, "run_times": {"this_calculation": ["r²SCAN single point, 2 runs (8 atoms): 10 s (54 k-points) and 20 s (210 k-points) on 4 vCPUs (Intel Xeon).", "r²SCAN single point with band energies (8 atoms, 120 k-points, bands at 210 k-points): 6 s on 16 vCPUs (AMD EPYC).", "r²SCAN single point with band energies (8 atoms, 120 k-points, bands at 30 k-points): 13 s on 4 vCPUs (Intel Xeon).", "r²SCAN+SOC single point with band energies (8 atoms, 80 k-points, with a search for the band edges over many further k-points): 14 s on 16 vCPUs (Intel Xeon).", "Together these used 8.2 vCPU-minutes."]}}